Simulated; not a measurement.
{"formula": "GdCrSO6", "space_group": "P-31c", "property": "effective masses", "method": {"name": "r²SCAN+U without spin–orbit coupling or phonons, as the bare bands' conductivity masses, averaged over each edge's carriers at 300 K", "program": "The DFT code and BoltzTraP2 26.3.1"}, "notes": ["A carrier's mass is the harmonic mean over directions.", "The distance to the next band is the least at one k-point, among the states within 0.1 eV of the edge.", "The masses are averaged over magnetic domains.", "Spin–orbit coupling on its heavy atoms can change the masses markedly.", "The moments are held in their order, which a real crystal may have lost at 300 K. Another order, even of nearly the same energy, can halve or double a heavy mass.", "These masses can depend strongly on the U, and with the same U two codes differed by a quarter in one of our tests. Real carriers in such a crystal may hop as small polarons, which are left out.", "The remaining notes are on the crystal's structure and ground state.", "In our tests on oxides, the gap in r²SCAN with a U missed measured ones by 0.5 eV on average, and was about as often too wide as too narrow.", "r²SCAN+U can choose the wrong magnetic order, or give one to a crystal that really has none."], "caution": "Some of these results are doubtful; see the notes after them.", "structure": {"cell": {"a": 4.862, "c": 9.633}, "sites": [["Gd", "2b", 0, 0, 0], ["Cr", "2c", "1/3", "2/3", 0.25], ["S", "2d", "2/3", "1/3", 0.25], ["O", "12i", 0.0439, 0.394, 0.6497]], "relaxed_in": "r²SCAN+U (U = 1 eV on Cr)", "starting_structure": "a calculated one from the Open Quantum Materials Database"}, "values": {"electron_mass_mₑ": 6.4, "electron_masses_by_direction_mₑ": {"in the ab plane": 12, "along c": 3.2}, "electron_density_of_states_mass_mₑ": 9.0, "effective_density_of_conduction_states_at_300_K_per_cm3": 6.8e+20, "distance_to_the_next_conduction_band_of_its_spin_eV": 0.0, "hole_mass_mₑ": 17, "hole_masses_by_direction_mₑ": {"in the ab plane": 18, "along c": 15}, "hole_density_of_states_mass_mₑ": 15, "effective_density_of_valence_states_at_300_K_per_cm3": 1.4e+21, "distance_to_the_next_valence_band_of_its_spin_eV": 0.0}, "ground_state": {"method": "r²SCAN+U", "program": "dft", "energy_above_hull_meV_per_atom": 315, "magnetic_order": "antiferromagnetic"}, "notes_on_the_results": {"notes": ["The magnetic cell is twice as large as the crystal's primitive cell. That folds the bands, so the next band can be the same one, brought from another wavevector."], "on_the_method": {"known_error": "We have no test on magnets or on bands as narrow as its electrons' and holes', whose masses depend strongly on the functional and the U, and whose real carriers often hop as small polarons."}}, "run_times": {"this_property": ["r²SCAN+U single point with band energies, 8 runs (36 atoms, 128 k-points, spin-polarised): from 65 s (bands at 48 k-points) to 4.3 min (bands at 144 k-points) on 16 vCPUs (Intel Xeon), summing to 21 min.", "BoltzTraP2, band interpolation and Boltzmann transport (36 atoms, 44 bands, 437 irreducible k-points): 9 s on 4 vCPUs (AMD EPYC).", "Together these used 5.6 vCPU-hours."]}}